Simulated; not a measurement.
{"formula": "Ce2GeTaN5", "space_group": "Cmc2_1", "property": "magnetic ground state among collinear orders", "method": {"name": "r²SCAN", "program": "dft", "known_error": "On compounds of Ce, Yb and the actinides in our tests, it told rightly whether a magnet has a net moment or is an antiferromagnet in 29 of 41, and gave moments to 30 of 43 that have no magnetic order. Its competing phases and elements may have used any of our builds. Put on one zero, their energies agreed within 0.13 meV per atom in nine of ten, but about one magnetic run in fifty ended in another state."}, "notes": ["The moments are spins alone, and a site's is that within a sphere whose radius is about 0.4 of its atom's shortest bond.", "A label such as Ce1 counts that element's sites, in the structure's order.", "The polarisation is averaged over about 0.1 eV.", "r²SCAN leaves the 4f electron of trivalent Ce at the Fermi level, which can make an insulator a metal. A partly filled 4f shell has several states in r²SCAN, and a calculation can end in one that is up to 0.1 eV per atom above the lowest.", "r²SCAN can give a metal moments that are too large, or that the real one lacks, and can choose the wrong order.", "The moment on Ce is the spin alone, without the orbital moment, which opposes the spin and is usually larger."], "caution": "Some of these results are doubtful; see the notes after them.", "structure": {"cell": {"a": 3.207, "b": 13.855, "c": 10.479}, "sites": [["Ce", "4a", 0, 0.1211, 0], ["Ce", "4a", 0, 0.1342, 0.4405], ["Ge", "4a", 0, 0.4947, 0.2433], ["Ta", "4a", 0, 0.2274, 0.7141], ["N", "4a", 0, 0.059, 0.6791], ["N", "4a", 0, 0.283, 0.0792], ["N", "4a", 0, 0.2932, 0.346], ["N", "4a", 0, 0.3694, 0.7076], ["N", "4a", 0, 0.4996, 0.9205]], "relaxed_in": "r²SCAN", "starting_structure": "a calculated one from the Alexandria database"}, "values": {"magnetic_order": "ferrimagnetic", "kind_of_order_is_decided_in_this_method": false, "net_moment_μB_per_formula_unit": 0.75, "magnetisation_T": 0.075, "site_moments_μB": {"Ce1": 0.68, "Ce2": [0.65, -0.65]}, "spin_polarisation_at_fermi_level_percent": 6, "list_of_orders": [{"order": "spins opposed in none of the Ce1–Ce2 pairs at 3.59 Å, all at 3.80 Å, all at 4.62 Å, none at 4.81 Å, all at 5.62 Å and all of the Ce1–Ce1 pairs at 6.22 Å", "energy_meV_per_magnetic_atom": -0.8}, {"order": "parallel spins", "energy_meV_per_magnetic_atom": 0}, {"order": "spins opposed in all of the Ce1–Ce2 pairs at 3.59 Å, none at 3.80 Å, all at 4.62 Å, all at 4.81 Å, all at 5.62 Å and none of the Ce1–Ce1 pairs at 6.22 Å", "energy_meV_per_magnetic_atom": 0.2}, {"order": "the ground state's order (spins opposed in half of the Ce1–Ce2 pairs at 3.59 Å, half at 3.80 Å, half at 4.62 Å, half at 4.81 Å, half at 5.62 Å and none of the Ce1–Ce1 pairs at 6.22 Å)", "energy_meV_per_magnetic_atom": 0.8}]}, "ground_state": {"method": "r²SCAN", "program": "dft", "energy_above_hull_meV_per_atom": 55}, "notes_on_the_results": {"notes": ["By their coarse meshes of k-points, the list's energies can be several meV off.", "The magnetic order is undecided, since the lowest states are too close to rank with confidence. One of them has opposed spins and no net moment, and the values are for another. Spins are parallel out to 3.21 Å, and opposed in half of the Ce1–Ce2 pairs at 3.59 Å and in half at 3.80 Å. The pairs that N bridges at over 140° are Ce–N–Ce at 4.81 Å (155°) and 5.62 Å (176°), half opposed.", "This is the lowest state found from 17 collinear starts. The list's distances and energies, per Ce, are from rougher runs with fewer k-points, on the structure relaxed from parallel spins. With the two compared states relaxed and with the full k-points, this state lies 1.1 meV per Ce below parallel spins. The order that is lowest in the list ends 0.4 meV per Ce above this one. The list leaves out further states, from +0.4 up.", "Its bands and formation energy have no values with spin–orbit coupling, since the further runs for that didn't find the crystal's magnetic state again.", "The sizes of their spin moments in μB with the coupling, and in brackets without it, are: Ce 0.65 (0.66), net 0.74 (1.47) per formula unit."]}}